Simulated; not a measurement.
{"formula": "ScTiCu4ZnGa", "space_group": "P4/mmm", "property": "optical response and colour of a metal", "method": {"name": "r²SCAN", "program": "dft", "known_error": "In our tests on 21 metals, its reflectance near 633 nm missed the measured one by 4 percentage points in the median, but by 19 to 28 in copper, TiN and AuAl₂, and in an earlier test by 38 in VN."}, "notes": ["The spectrum is that of independent particles, without local fields or spin–orbit coupling. The free electrons' damping isn't calculated, but taken as 0.1 eV. The transitions between bands are smeared by 0.1 eV, and their lifetimes, which would smooth peaks and dips, are left out.", "A reflectance is a flat surface's at normal incidence, and the colour is that of its mirror reflection in daylight. They and ε are means over polarisations. The film is free-standing and has that mean ε, and the sunlight is AM1.5G. The sphere is far smaller than the wavelength, and a value for a range is a mean over photon energy. The dip is the lowest clear local minimum from 390 to 750 nm, and its place is only rough.", "r²SCAN puts the filled d bands of Cu too high, so any transitions from them begin too low, in a true metal by some tenths of an eV.", "The lowest plasmon is taken as the first energy at which ε₁ rises through zero with an ε₂ under 2, or under 5 if that zero is sharp. The strongest peak of energy loss can lie far higher. Over 8 eV ε₁ often grazes zero, so the plasmon can be many eV wide, and another zero could have counted. Its energy hasn't been tested against measurement."], "values": {"unscreened_plasma_energy_of_free_electrons_eV": 4.17, "polarisation_of_plasmon_and_onset": "none, as they are those of the mean ε", "lowest_plasmon_eV": 14.44, "interband_onset_eV": null, "reflectance_percent": {"450 nm": 38, "550 nm": 39, "633 nm": 46, "650 nm": 48}, "permittivity_at_633_nm": {"ε1": -0.54, "ε2": 12}, "dip_in_reflectance": {"wavelength_nm": 440, "reflectance_percent": 38}, "interband_ε2": {"0.5 eV": 48, "0.75 eV": 29, "1 eV": 29, "1.25 eV": 30, "1.5 eV": 20, "2 eV": 11, "3 eV": 11, "5 eV": 14}, "plasmonic_quality_−ε1/ε2_at_633_nm": 0.05, "colour_CIELAB": {"L*": 69, "a*": 4, "b*": 2, "C*": 5}, "sunlight_absorbed_by_an_opaque_piece_percent": 47, "daylight_through_a_10_nm_film_percent": 39, "width_of_hyperbolic_range_eV": 0.0, "absorption_of_a_small_sphere_in_water_um2_per_um3": {"400 to 700 nm": 16, "700 to 1350 nm": 6.5}, "mean_interband_ε2_from_800_to_2500_nm": 30}, "structure": {"cell": {"a": 4.241, "c": 6.12}, "sites": [["Sc", "1a", 0, 0, 0], ["Ti", "1d", 0.5, 0.5, 0.5], ["Cu", "4i", 0, 0.5, 0.263], ["Zn", "1c", 0.5, 0.5, 0], ["Ga", "1b", 0, 0, 0.5]], "relaxed_in": "r²SCAN", "starting_structure": "a calculated one from the Open Quantum Materials Database"}, "ground_state": {"method": "r²SCAN", "program": "dft", "energy_above_hull_meV_per_atom": 22, "magnetic_order": "none"}, "notes_on_the_results": {"notes": ["The free electrons' plasma energy is 4.17 eV (4.1 across c and 4.2 along c). The mean ε₁ first rises through zero at 0.93 eV, but with an ε₂ of 30 that is too damped to count as a plasmon. The lowest zero that is sharp, or has little loss, is the plasmon at 14.44 eV.", "Up to 8 eV, the mean ε₂ of the transitions between bands has local peaks of 49 at 0.5 eV and 15 at 4.8 eV. It is already over 1 at 0.3 eV, the lowest energy that is looked at, so no onset is given. A clear window, in which it stays under 1 just above the plasmon, is looked for only where the plasmon lies under 5 eV.", "At 633 nm, by axis, ε is −1.3 + 12i across c and 0.92 + 12i along c. Depending on the polarisation, it reflects 47% across c and 44% along c, a contrast of 3 points.", "The absorption of a small sphere of it in water has no strong, clear peak between 0.5 and 5 eV, but rises to 38 μm² per μm³ by 5 eV. The sphere's plasmon needs ε₁ near −3.5 and a small ε₂.", "From 4.36 eV to 4.81 eV, ε₁ is negative for one polarisation and positive for another, and that is the widest of several such stretches. But to count as hyperbolic it has to be larger in size than ε₂ in both, and no such range is 0.05 eV wide. Within that stretch it comes nearest at 4.74 eV, where ε is 1.5 + 15i across c and −1.3 + 13i along c."]}, "run_times": {"this_property": ["r²SCAN single point with independent-particle optics (8 atoms, 500 k-points, 109 bands, k·p interpolation between the k-points): 57 s on 4 vCPUs (AMD EPYC)."]}}